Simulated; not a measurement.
{"formula": "Zn2PN3", "space_group": "Cmc2_1", "property": "phonon spectrum", "method": {"name": "harmonic phonons by finite displacements in r²SCAN", "program": "The DFT code for the forces and phonopy 4.13 for the interpolation, with our own scripts for the force constants and sums", "known_error": "In our tests of r²SCAN on insulators without moments, the highest optical frequency at Γ, without any longitudinal shift, was typically 1.3% from the measured one (91 crystals) and the entropy at 298 K 1.2% (62), with nine in ten within about 6 and 4%, but one soft polar mode was 30% too low."}, "notes": ["The force constants are from frozen waves at 8 distinct wavevectors, on a superlattice that is at least 10 Å across.", "The LO–TO splitting is from Born charges and ε∞ found by perturbation theory with r²SCAN.", "The optical frequencies at Γ are without the shift of the longitudinal modes.", "The sums over the modes are given whether or not the crystal survives to each temperature, and leave out anharmonicity and thermal expansion.", "An instability between the calculated wavevectors could be missed, as could a weak one to a uniform strain.", "The Debye temperature is that of a Debye spectrum with the same mean frequency, and can lie far from the usual one, which rests on the sound waves.", "The dispersion's lines are in the reciprocal axes of the conventional cell, and run from Γ up to the wave that doubles the primitive cell. A point with * is interpolated, which is least sure for the lowest branches, and can make a real mode imaginary. At ζ = 0 the longitudinal modes have their shift for that direction.", "Wavevectors q are in the reciprocal axes of the conventional cell.", "The remaining notes are on the crystal's structure and ground state.", "The gap in r²SCAN is typically 20 to 30% too narrow, by our tests."], "values": {"has_imaginary_modes": false, "highest_frequency_cm-1": 1095, "optical_frequencies_at_gamma_cm-1": [131, 141, 160, 167, 179, 198, 199, 202, 212, 264, 291, 303, 388, 412, 435, 481, 505, 526, 532, 557, 567, 601, 611, 623, 640, 649, 708, 852, 869, 943, 974, 976, 991], "highest_longitudinal_frequency_at_gamma_cm-1": 1095, "frequencies_at_zone_boundary_cm-1": {"q = (0, 0, 1/2)": [108, 108, 115, 115, 128, 128, 162, 162, 205, 205, 206, 206, 333, 333, 341, 341, 421, 421, 424, 424, 566, 566, 568, 568, 604, 604, 629, 629, 737, 737, 889, 889, 974, 974, 976, 976], "q = (1, 0, 0)": [115, 126, 126, 128, 143, 157, 162, 164, 189, 197, 215, 220, 282, 293, 329, 381, 440, 445, 464, 466, 484, 542, 551, 591, 608, 615, 631, 639, 654, 711, 852, 886, 943, 968, 1003, 1086], "q = (1/2, 1/2, 0)": [119, 122, 125, 133, 139, 164, 167, 172, 176, 190, 201, 218, 290, 299, 319, 406, 421, 424, 432, 441, 540, 546, 564, 577, 612, 613, 630, 639, 648, 730, 852, 920, 944, 995, 998, 1028], "q = (1/2, 1/2, 1/2)": [134, 134, 139, 139, 144, 144, 153, 153, 185, 185, 215, 215, 342, 342, 346, 346, 428, 428, 445, 445, 533, 533, 555, 555, 610, 610, 620, 620, 737, 737, 881, 881, 973, 973, 1000, 1000], "q = (1, 0, 1/2)": [134, 134, 139, 139, 141, 141, 165, 165, 173, 173, 218, 218, 344, 344, 358, 358, 420, 420, 431, 431, 535, 535, 554, 554, 618, 618, 637, 637, 720, 720, 868, 868, 977, 977, 1016, 1016]}, "dispersion_cm-1": {"(ζ, 0, 0)": {"ζ = 0": [0, 0, 0, 131, 141, 160, 168, 179, 198, 199, 204, 212, 264, 303, 337, 388, 412, 435, 491, 505, 526, 532, 557, 567, 601, 611, 640, 649, 661, 708, 852, 869, 943, 976, 991, 1095], "ζ = 1/2*": [70, 72, 133, 148, 150, 156, 158, 162, 182, 192, 200, 213, 273, 316, 321, 389, 424, 438, 479, 483, 501, 547, 553, 577, 605, 613, 637, 642, 662, 710, 852, 876, 942, 975, 997, 1091], "ζ = 1": [115, 126, 126, 128, 143, 157, 162, 164, 189, 197, 215, 220, 282, 293, 329, 381, 440, 445, 464, 466, 484, 542, 551, 591, 608, 615, 631, 639, 654, 711, 852, 886, 943, 968, 1003, 1086]}, "(0, ζ, 0)": {"ζ = 0": [0, 0, 0, 131, 141, 160, 167, 180, 198, 199, 202, 213, 264, 291, 339, 388, 412, 435, 481, 506, 526, 532, 557, 567, 611, 623, 634, 641, 649, 734, 852, 932, 974, 976, 991, 997], "ζ = 1/2*": [103, 116, 121, 137, 151, 162, 168, 171, 175, 196, 201, 218, 292, 307, 314, 401, 415, 422, 435, 445, 526, 558, 569, 571, 610, 617, 631, 633, 650, 731, 852, 929, 963, 965, 999, 1030], "ζ = 1": [115, 126, 126, 128, 143, 157, 162, 164, 189, 197, 215, 220, 282, 293, 329, 381, 440, 445, 464, 466, 484, 542, 551, 591, 608, 615, 631, 639, 654, 711, 852, 886, 943, 968, 1003, 1086]}, "(0, 0, ζ)": {"ζ = 0": [0, 0, 0, 131, 143, 160, 167, 179, 198, 199, 202, 212, 289, 291, 303, 388, 412, 435, 481, 505, 532, 557, 561, 567, 601, 623, 640, 649, 708, 708, 869, 915, 943, 974, 976, 1012], "ζ = 1/4*": [62, 71, 126, 128, 137, 145, 146, 171, 192, 204, 204, 210, 307, 308, 317, 377, 403, 423, 451, 482, 554, 559, 562, 580, 600, 612, 620, 643, 724, 730, 874, 907, 951, 975, 975, 1002], "ζ = 1/2": [108, 108, 115, 115, 128, 128, 162, 162, 205, 205, 206, 206, 333, 333, 341, 341, 421, 421, 424, 424, 566, 566, 568, 568, 604, 604, 629, 629, 737, 737, 889, 889, 974, 974, 976, 976]}}, "density_of_states": {"bin_width_cm-1": 100, "percent_of_modes": [1, 26, 7, 10, 11, 12, 12, 4, 5, 9, 3]}, "mean_frequency_cm-1": 467, "mean_frequency_by_element_cm-1": {"Zn": 187, "P": 556, "N": 624}, "debye_temperature_of_the_mean_frequency_K": 896, "widest_gap_cm-1": 101, "branch_groups": [{"branches": 12, "range_cm-1": [0, 237], "kinetic_energy_percent": {"Zn": 89}}, {"branches": 18, "range_cm-1": [264, 750], "kinetic_energy_percent": {"N": 69, "P": 23}}, {"branches": 2, "range_cm-1": [851, 932], "kinetic_energy_percent": {"N": 83, "P": 17}}, {"branches": 4, "range_cm-1": [942, 1095], "kinetic_energy_percent": {"N": 75, "P": 25}}], "zero_point_energy_meV_per_atom": 86.9, "vibrational_free_energy_meV_per_atom": {"50 K": 87, "100 K": 86, "200 K": 79, "298 K": 66, "600 K": -6, "1000 K": -154}, "vibrational_entropy_J_per_K_mol_atoms": {"50 K": 0.7, "100 K": 3.5, "200 K": 9.9, "298 K": 15.7, "600 K": 29.3, "1000 K": 41.1}, "isochoric_heat_capacity_J_per_K_mol_atoms": {"50 K": 2.1, "100 K": 6.3, "200 K": 12.4, "298 K": 16.5, "600 K": 21.9, "1000 K": 23.7}, "isochoric_specific_heat_at_298_K_J_per_g_K": 0.487, "mean_on_site_force_constant_N_per_m": {"Zn": 167, "P": 693, "N": 366}, "rms_displacement_along_one_axis_at_298_K_Å": {"Zn": 0.071, "P": 0.052, "N": 0.064}, "rms_displacement_along_one_axis_at_0_K_Å": {"Zn": 0.04, "P": 0.036, "N": 0.049}, "rms_displacement_by_axis_at_298_K_Å": {"Zn": {"a": 0.071, "b": 0.07, "c": 0.071}, "P": {"a": 0.053, "b": 0.051, "c": 0.051}, "N": {"a": 0.064, "b": 0.063, "c": 0.064}}}, "structure": {"cell": {"a": 9.329, "b": 5.448, "c": 4.931}, "sites": [["Zn", "8b", 0.165, 0.1593, 0], ["P", "4a", 0, 0.3401, 0.4871], ["N", "4a", 0, 0.3811, 0.8335], ["N", "8b", 0.1445, 0.1958, 0.4043]], "relaxed_in": "r²SCAN", "starting_structure": "a calculated one from the Materials Project"}, "ground_state": {"method": "r²SCAN", "program": "dft", "energy_above_hull_meV_per_atom": 0, "magnetic_order": "none"}, "notes_on_the_results": {"notes": ["The zone's boundary is listed only where a wave doubles the cell. The softest mode there has 84% of its kinetic energy on Zn and 11% on N, and moves the atoms mostly along a. Zn moves furthest."]}, "run_times": {"this_property": ["r²SCAN single point, 23 runs (12 atoms, 128 k-points): 17 to 25 s each on 4 vCPUs (Intel Xeon), summing to 8.6 min.", "r²SCAN single point, 105 runs: from 6 s (24 atoms, 64 k-points) to 41 s (48 atoms, 32 k-points) on 16 vCPUs, summing to 27 min.", "r²SCAN DFPT permittivity and Born charges with their ground state (12 atoms, 72 k-points, further k-points of its own for the field's response): 8 s on 16 vCPUs (AMD EPYC).", "phonopy, phonon spectrum and thermal properties from given force constants (12 atoms): 2 s on 4 vCPUs (AMD EPYC).", "phonopy, phonon density of states from given force constants (12 atoms): 2 s on 4 vCPUs (AMD EPYC).", "phonopy, phonon dispersion from given force constants (12 atoms): 1 s on 4 vCPUs (AMD EPYC).", "Together these used 7.8 vCPU-hours."]}}